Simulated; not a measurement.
{"formula": "InTeBr", "space_group": "P2_1/c", "property": "band gap", "method": {"name": "HSE06, without phonons or spin–orbit coupling, but for the values that name the coupling", "program": "dft", "known_error": "In our tests on 150 semiconductors to which it gave 1 to 4 eV, HSE06 missed the measured gap by 0.3 eV on average, and was up to about 1 eV too narrow in ionic ones."}, "notes": ["The change that spin–orbit coupling makes to the gap is from HSE06 made self-consistent with it.", "In our tests on 16 gaps under 4 eV, HSE06 with the coupling was 0.2 eV narrower than measured on average, and it can be 1 eV narrower in an ionic crystal."], "values": {"band_gap_eV": 2.52, "gap_type": "direct", "valence_top_at": "Γ", "conduction_bottom_at": "Γ", "least_direct_gap_eV": 2.52, "band_gap_with_spin_orbit_eV": 2.36, "least_direct_gap_with_spin_orbit_eV": 2.36}, "structure": {"cell": {"a": 7.361, "b": 7.608, "c": 8.395, "beta": 117.54}, "sites": [["In", "4e", 0.0223, 0.2001, 0.382], ["Te", "4e", 0.2208, 0.6294, 0.9419], ["Br", "4e", 0.3168, 0.0994, 0.0828]], "relaxed_in": "r²SCAN+rVV10", "starting_structure": "a measured one from the Crystallography Open Database"}, "ground_state": {"method": "r²SCAN+rVV10", "program": "dft", "energy_above_hull_meV_per_atom": 0, "band_gap_eV": 2.08, "band_gap_with_spin_orbit_eV": 1.93, "magnetic_order": "none"}, "run_times": {"this_property": ["HSE06 single point with band energies, 2 runs (12 atoms): 18 s (12 k-points, bands at 1 k-point) and 35 s (3×3×3 k-mesh, bands at 8 k-points) on 16 vCPUs (AMD EPYC).", "HSE06+SOC single point with band energies (12 atoms, 12 k-points, bands at 1 k-point): 86 s on 32 vCPUs (AMD EPYC).", "Together these used 60 vCPU-minutes."]}}